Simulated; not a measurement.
{"formula": "In2VCl5", "space_group": "Imm2", "property": "relaxed structure and formation energy", "method": {"name": "r²SCAN+U+rVV10 (U = 1 eV on V)", "program": "dft", "known_error": "On oxides and halides with a U in our tests, it missed measured formation enthalpies by 0.03 eV per atom and volumes by 2% on average. Its competing phases and elements may have used any of our builds. Put on one zero, their energies agreed within 0.13 meV per atom in nine of ten, but about one magnetic run in fifty ended in another state."}, "notes": ["A learned potential took the relaxation's first steps, and DFT finished it. No distortion of lower symmetry was looked for, except any that an order of spins or orbitals brings, so the crystal may be unstable against one.", "The hull is built from a list of measured and predicted phases of these elements, in the same method. Most of those were relaxed by a learned potential and then loosely by DFT, which in a few left the potential's cell as it was.", "The energies of the metals with a U, and of O₂, F₂ and Cl₂, each have a shift that is fitted to measured formation enthalpies.", "A label such as In1 counts that element's sites, in the structure's order.", "The formation energy is relative to fcc In, V's fitted energy and Cl₂'s fitted energy.", "Our list of phases has no other structure of this formula, so none was compared.", "In our tests on five chlorides and bromides, the gap in r²SCAN with a U was up to 1.5 eV too narrow.", "r²SCAN+U+rVV10 can choose the wrong magnetic order, or give one to a crystal that really has none.", "With a U, an order of the d orbitals can distort a crystal far more than it really does."], "caution": "Some of these results are doubtful; see the notes after them.", "structure": {"cell": {"a": 7.103, "b": 7.137, "c": 9.336}, "sites": [["In", "2a", 0, 0, 0], ["In", "2a", 0, 0, 0.4976], ["V", "2b", 0, 0.5, 0.2346], ["Cl", "2b", 0, 0.5, 0.4718], ["Cl", "8e", 0.2306, 0.2714, 0.1883]], "relaxed_in": "r²SCAN+U+rVV10 (U = 1 eV on V)", "before_relaxation": {"source": "a calculated one from the Alexandria database", "space_group": "I4mm", "cell": {"a": 7.314, "c": 9.922}, "sites": [["In", "4b", 0, 0.5, 0], ["V", "2a", 0, 0, 0.2175], ["Cl", "2a", 0, 0, 0.4407], ["Cl", "8c", 0.2233, 0.2233, 0.1695]]}}, "values": {"formation_energy_eV_per_atom": -1.15, "energy_above_hull_meV_per_atom": 168, "band_gap_eV": 1.01, "gap_is_direct": false, "least_direct_gap_eV": 1.11, "density_g_per_cm3": 3.21, "volume_Å3_per_atom": 29.58, "magnetic_order": "ferromagnetic", "kind_of_order_is_decided_in_this_method": false, "net_moment_μB_per_formula_unit": 2.0, "dimensions_of_bonding": 2, "is_polar": true, "nearest_neighbours_Å": {"V–Cl": 2.21, "In–Cl": 3.08}, "neighbours": {"In1": "6 Cl (4 at 3.09 and 2 at 3.56 Å) [4 more Cl at 3.85 Å]", "In2": "6 Cl (4 at 3.08 and 2 at 3.58 Å) [4 more Cl at 3.84 Å]", "V": "5 Cl (1 at 2.21 and 4 at 2.35 Å) [VCl₅ square pyramid]", "Cl1": "1 V at 2.21 Å and 4 In (2 at 3.56 and 2 at 3.58 Å)", "Cl2": "1 V at 2.35 Å and 2 In at 3.08 and 3.09 Å"}, "lowest_mixture_of_other_formulas": [{"formula": "In7Cl9", "space_group": "Pa-3", "share_of_atoms": 0.5, "formation_energy_eV_per_atom": -1.074, "structure_is_from": "the Materials Project"}, {"formula": "VCl2", "space_group": "P-3m1", "share_of_atoms": 0.375, "formation_energy_eV_per_atom": -1.623, "structure_is_from": "the Materials Project"}, {"formula": "InCl3", "space_group": "C2/m", "share_of_atoms": 0.125, "formation_energy_eV_per_atom": -1.377, "structure_is_by_analogy": true}], "energy_above_that_mixture_meV_per_atom": 168}, "notes_on_the_results": {"notes": ["The lowest orders that were compared lie within 1 meV per magnetic atom of each other, so in this method the crystal would order only below about 10 K, if at all, unless other pairs of spins couple more strongly.", "The crystal's structure is within 0.1 Å of space group I4mm.", "The crystal's relaxation began in space group I4mm with 8 atoms in the primitive cell, and didn't keep that symmetry.", "Through its 6 Cl, each In shares edges with 4 In and 2 V, and corners with 2 In (In–Cl–In 172°) and 2 V. Through its 5 Cl, V shares edges with 4 In, and corners with 4 In.", "The strongest bonds, judged by their lengths, form layers, and the shortest contact between those is Cl–Cl at 3.39 Å.", "The magnetic order is undecided, since the lowest states are too close to rank with confidence.", "The gap depends on the order: in r²SCAN+U+rVV10 and on the same k-points, another state, with opposed spins and no net moment, has a gap that is 0.17 eV wider.", "Occupations of the d shells' natural orbitals, out of 1 for each spin, with U = 1 eV on V: V, majority 0.99 × 2, 0.29, 0.25, 0.18 and minority 0.24, 0.20, 0.12, 0.09, 0.07.", "The electrons with a U may settle in several states, and this is the lowest that a search found in this cell. The orbitals with a U have less symmetry than the starting structure, and the atoms were free to follow.", "The band gap is indirect, from the zone-boundary point k = (0, 0, 1) to Γ. Both edges of the gap belong to the majority spin. The least direct gap within one spin lies at the zone-boundary point k = (0, 0, 1). Here k is in the reciprocal axes of the conventional cell."]}, "run_times": {"relaxation_and_ground_state": ["The learned potential PET-OMat, first guess at the structure, which DFT may not use (8 atoms): 10 s on 4 vCPUs (AMD EPYC).", "r²SCAN+U+rVV10 single point (8 atoms, 75 k-points, spin-polarised): 63 s on 4 vCPUs (Intel Xeon).", "r²SCAN+U+rVV10 search for the lowest filling of the orbitals, 3 runs (8 atoms, spin-polarised, light settings): from 17 s (16 k-points) to 2.2 min (2×2×2 k-mesh) on 4 vCPUs (Intel Xeon), summing to 3.1 min.", "r²SCAN+U+rVV10 single point, 16 runs: from 5 s (8 atoms, 3×3×3 k-mesh, light settings) to 26 s (8 atoms, 75 k-points, spin-polarised) on 4 vCPUs (Intel Xeon), summing to 4.2 min.", "r²SCAN+U+rVV10 relaxation, 6 runs (spin-polarised): from 7 s (8 atoms, 48 k-points, 2 steps) to 27 s (8 atoms, 75 k-points, 8 steps) on 16 vCPUs, summing to 71 s.", "r²SCAN+U+rVV10 single point with band energies, 2 runs (8 atoms, 192 k-points, spin-polarised): 6 s (bands at 9 k-points) and 30 s (bands at 52 k-points) on 16 vCPUs.", "Together these used 63 vCPU-minutes."]}}